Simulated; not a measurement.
{"formula": "BiFe0.5Al0.5O3", "space_group": "R3c", "property": "random alloy", "of": {"alloy": "BiFe1-xAlxO3", "x": 0.5}, "method": {"name": "r²SCAN+U (U = 2.5 eV on Fe) on a special quasirandom cell of 80 atoms, at 0 K and without the entropy of mixing; the gap is HSE06's without spin–orbit coupling, from that cell's highest filled level to its lowest empty one", "program": "The DFT code, and icet 4.0 for the arrangement", "known_error": "In our tests on 44 magnetic insulators of 3d metals, HSE06 missed the measured gap, mostly an edge of absorption, by 0.7 eV on average, and was usually too wide."}, "notes": ["The gap is that of one small arrangement, whose outermost levels may lie on a few atoms, so it can differ in a larger cell.", "r²SCAN+U can choose the wrong magnetic order for an end member, or give one to a crystal that really has none.", "Spin–orbit coupling is left out, which may narrow the gap.", "The distances are means over each shared site's 6 nearest atoms.", "The formation energy is relative to rhombohedral Bi, fcc Al, Fe's fitted energy and O₂'s fitted energy.", "Our list of phases has no other structure of this formula, so none was compared."], "values": {"band_gap_eV": 3.45, "mixing_energy_meV_per_atom": 14.5, "interaction_parameter_eV_per_shared_site": 0.29, "formation_energy_eV_per_atom": -1.929, "net_spin_moment_μB_per_atom": 0.0, "mean_sizes_of_spin_moments_in_atomic_spheres_μB": {"Fe": 3.9, "O": 0.06}, "density_g_per_cm3": 8.35, "volume_Å3_per_atom": 11.87, "volume_above_vegards_law_percent": 0.5, "mean_nearest_neighbour_distances_Å": {"Fe–O": 2.03, "Al–O": 1.94}}, "structure": {"cell": {"a": 5.487, "c": 13.661}, "sites": [["Bi", "6a", 0, 0, 0], [{"Fe": 0.5, "Al": 0.5}, "6a", 0, 0, 0.2223], ["O", "18b", 0.1203, 0.3483, 0.2896]], "relaxed_in": "r²SCAN+U", "starting_structure": "one between the relaxed BiFeO3 and BiAlO3, both begun in the structure of BiFeO3, which is a measured one from the Crystallography Open Database"}, "ground_state": {"method": "r²SCAN+U", "program": "dft", "energy_above_hull_meV_per_atom": 43}, "notes_on_the_results": {"notes": ["Among measured and predicted phases the hull is of Bi2O3 (P2_1/c), Bi2Al4O9 (Pbam) and Fe2O3 (R-3c), and lies 29 meV per atom below the end members in this structure, from which the mixing energy is taken.", "The cell's spins were started in the antiferromagnetic order that was found for BiFeO3. No other start was tried, so a lower state may exist, and a real alloy's spins may be disordered. The mixing energy is taken from each end member's own lowest state, which for BiAlO3 has no moments.", "The structure is the supercell's average, in BiFeO3's symmetry, and the atoms lie up to 0.09 Å from its sites. A learned potential took the relaxation's first steps, and DFT finished it."]}, "run_times": {"this_property": ["r²SCAN+U single point, 9 runs: from 5 s (10 atoms, 4×4×4 k-mesh, light settings) to 27 s (10 atoms, 7×7×7 k-mesh, spin-polarised) on 4 vCPUs (Intel Xeon), summing to 1.9 min.", "r²SCAN+U single point, 3 runs (spin-polarised): from 8 s (20 atoms, 32 k-points, light settings) to 4.7 min (80 atoms, 48 k-points) on 16 vCPUs, summing to 5.0 min.", "r²SCAN+U relaxation, 2 runs (10 atoms, 4×4×4 k-mesh, spin-polarised, 7 steps): 19 to 20 s each on 4 vCPUs (Intel Xeon).", "r²SCAN+U relaxation (80 atoms, 12 k-points, spin-polarised, 6 steps): 2.5 min on 16 vCPUs (AMD EPYC).", "r²SCAN+U single point with band energies, 6 runs (spin-polarised): from 11 s (10 atoms, 7×7×7 k-mesh, bands at 57 k-points) to 7.6 min (80 atoms, 48 k-points, bands at 61 k-points) on 16 vCPUs, summing to 20 min.", "r²SCAN+U single point with band energies (10 atoms, 4×4×4 k-mesh, bands at 15 k-points, spin-polarised): 11 s on 4 vCPUs (Intel Xeon 6975P-C).", "r²SCAN+U+SOC single point with band energies (10 atoms, 4×4×4 k-mesh, bands at 15 k-points): 44 s on 16 vCPUs (Intel Xeon).", "The learned potential PET-MAD, first guess at the structure, which DFT may not use (10 atoms): 13 s on 4 vCPUs (Intel Xeon).", "r²SCAN single point, 3 runs (10 atoms): from 8 s (108 k-points, spin-polarised) to 12 s (7×7×7 k-mesh) on 4 vCPUs (AMD EPYC), summing to 28 s.", "r²SCAN relaxation, 2 runs (10 atoms, 6 steps): 9 s (4×4×4 k-mesh) and 13 s (108 k-points) on 4 vCPUs (AMD EPYC).", "r²SCAN single point with band energies, 3 runs (10 atoms, 7×7×7 k-mesh): from 7 s (bands at 11 k-points) to 13 s (bands at 67 k-points) on 4 vCPUs (AMD EPYC), summing to 30 s.", "The learned potential PET-OMat, relaxations of the shaken end members, with the choice of their supercell (80 atoms): 34 s on 4 vCPUs (Intel Xeon).", "icet and the learned potential PET-OMat, search for a special quasirandom structure, and its relaxation to start DFT from (80 atoms): 32 s on 4 vCPUs (Intel Xeon).", "HSE06 single point with band energies (80 atoms, 8 k-points, bands at 2 k-points, spin-polarised): 5.3 min on 32 vCPUs (AMD EPYC).", "Together these used 11 vCPU-hours.", "Of these, the runs added for a random alloy's supercell (methods run: r²SCAN+U, a learned potential, r²SCAN, HSE06) used 11 vCPU-hours.", "A calculation may also rest on runs that weren't added for it.", "Its runs, timed or not, include those on its pure end members."]}}